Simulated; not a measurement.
{"formula": "La4Ga2O9", "space_group": "P2_1/c", "property": "large polarons", "method": {"name": "r²SCAN, by Fröhlich's model and Feynman's solution of it, from the band masses, the Born charges and the vibrations at Γ", "program": "dft", "known_error": "In our tests on six simple semiconductors and halides, the electrons' coupling lay within 20% of the value that follows from measurements in five (listed by Devreese, arXiv:cond-mat/0004497) and was half of it in CuCl (whose measured phonon we took from memory), and holes, edges of d or f bands and compounds of Pb, Bi or Po weren't tested."}, "notes": ["Masses are in electron masses, at the polar phonons' energy from each band edge, and α is the Fröhlich coupling. The model leaves out short-range forces, which can trap a carrier whatever its α.", "The remaining notes are on the crystal's structure and ground state.", "The gap in r²SCAN is typically 20 to 30% too narrow, by our tests."], "structure": {"cell": {"a": 7.985, "b": 11.212, "c": 11.615, "beta": 109.49}, "sites": [["La", "4e", 0.0222, 0.0982, 0.2867], ["La", "4e", 0.1665, 0.6233, 0.5734], ["La", "4e", 0.336, 0.1242, 0.915], ["La", "4e", 0.4745, 0.5847, 0.1915], ["Ga", "4e", 0.1537, 0.1894, 0.6185], ["Ga", "4e", 0.2787, 0.6922, 0.8704], ["O", "4e", 0.0707, 0.0094, 0.8992], ["O", "4e", 0.0659, 0.7479, 0.883], ["O", "4e", 0.1369, 0.2281, 0.4626], ["O", "4e", 0.2039, 0.037, 0.6776], ["O", "4e", 0.2675, 0.7194, 0.2333], ["O", "4e", 0.2769, 0.5365, 0.8237], ["O", "4e", 0.285, 0.2182, 0.2487], ["O", "4e", 0.4246, 0.0017, 0.105], ["O", "4e", 0.4234, 0.7329, 0.0222]], "relaxed_in": "r²SCAN", "starting_structure": "a measured one from the Crystallography Open Database"}, "values": {"electron_frohlich_coupling": 2.41, "electron_polaron_binding_meV": 142, "electron_polaron_mass_m_e": 0.89, "hole_frohlich_coupling": null, "hole_polaron_binding_meV": null, "hole_polaron_mass_m_e": null, "mean_longitudinal_polar_phonon_meV": 57}, "ground_state": {"method": "r²SCAN", "program": "dft", "energy_above_hull_meV_per_atom": 0, "magnetic_order": "none"}, "notes_on_the_results": {"notes": ["ε∞ is 3.73 and ε₀ is 16.0, and 1/ε∞ − 1/ε₀, as a mean over directions, is 0.205. The longitudinal polar modes that screen most lie between 33 and 87 meV.", "Electrons, at Γ: the conductivity mass is 0.55, and α uses ⟨√m⟩² = 0.55. Summed over the polar modes, α is 2.41, and with a mean phonon of 57 meV the length √(ħ/2mω) is 11.0 Å. The polaron is bound by 142 meV, and its mass is 0.89.", "Holes, at Γ: their bands are flat in some direction, so they have no mass, and the model doesn't apply."]}, "run_times": {"this_property": ["r²SCAN DFPT Γ-point phonons, permittivity and Born charges with their ground state (60 atoms, 12 k-points, further k-points of its own for the field's response): 6.7 min on 16 vCPUs (AMD EPYC).", "r²SCAN single point with band energies (60 atoms, 12 k-points, bands at 105 k-points): 2.5 min on 16 vCPUs (AMD EPYC).", "Together these used 2.5 vCPU-hours."]}}